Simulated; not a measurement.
{"formula": "Ti5Rh6Au", "space_group": "Immm", "property": "Mössbauer parameters", "of": {"nucleus": "197Au"}, "method": {"name": "r²SCAN", "program": "dft", "known_error": "Those of linear gold(I) were 11 to 38% too small, and those of square-planar gold(III) up to 1.9 mm/s off, most of all where the measured one is near zero."}, "notes": ["Spin–orbit coupling is left out, which can move the gradients at and beside Au. In our tests it moved some heavy elements' by next to nothing, and Bi's in Bi₂Se₃ by over half.", "The line was fitted to shifts from −1.47 to +2.45 mm/s, so one outside that range may be further off."], "structure": {"cell": {"a": 4.241, "b": 6.745, "c": 12.438}, "sites": [["Ti", "2a", 0, 0, 0], ["Ti", "4i", 0, 0, 0.353], ["Ti", "4j", 0.5, 0, 0.1795], ["Rh", "4h", 0, 0.2839, 0.5], ["Rh", "8l", 0, 0.2239, 0.1725], ["Au", "2d", 0.5, 0, 0.5]], "relaxed_in": "r²SCAN", "starting_structure": "a guess, made by putting other elements into another crystal's structure, and relaxing or resizing it with learned potentials"}, "values": {"sites": {"Au": {"isomer_shift_mm_per_s": null, "quadrupole_splitting_mm_per_s": -0.5, "Vzz_1e21_V_per_m2": -4.41, "asymmetry": 0.63, "Vzz_axis": "along b"}}}, "ground_state": {"method": "r²SCAN", "program": "dft", "energy_above_hull_meV_per_atom": 19, "magnetic_order": "none"}, "notes_on_the_results": {"notes": ["The parameters are for atoms at rest. Velocities are for the γ ray of 77.3 keV. The splitting has the sign of eQVzz, for the ground level's tabulated quadrupole moment Q of +547 mb (Stone, IAEA, INDC(NDS)-0833, 2021).", "At Au the isomer shift comes out as +3.14 mm/s.", "By Löwdin's projections in the DFT code, Au's d orbitals hold 9.58 electrons, and dxy + dx²−y² − (dxz + dyz)/2 − dz² is 0.00, with z along the axis of Vzz. These counts move charge from anions to cations, so they compare only between sites with like neighbours, and to about 0.03 electron. A positive imbalance makes Vzz more positive, but uneven p orbitals, which aren't counted, often outweigh it.", "The isomer shift is against a source in Pt, from the density at the nucleus by a straight line that is fitted to the measured shifts of 12 sites. It misses those by nearly a fifth of their range, so the shift isn't given as a value."]}, "run_times": {"this_property": ["r²SCAN single point with electric field gradients (12 atoms, 1,080 k-points): 63 s on 4 vCPUs (Intel Xeon).", "r²SCAN single point with electric field gradients on a coarser k-mesh as a check (12 atoms, 480 k-points): 22 s on 4 vCPUs (Intel Xeon).", "r²SCAN single point (12 atoms, 480 k-points): 51 s on 4 vCPUs (AMD EPYC).", "Together these used 9.1 vCPU-minutes."]}}